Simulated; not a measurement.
{"formula": "Cs2GeI2Cl4", "space_group": "I4/mmm", "property": "refractive index and optical absorption", "method": {"name": "r²SCAN+rVV10 by independent particles, moved to HSE06's gap, without excitons, local fields, phonons or spin–orbit coupling", "program": "dft", "known_error": "In our tests on 54 crystals with direct gaps over 1.2 eV, it missed the refractive index measured below the gap by 3% on average, while Abbe numbers were about a quarter too high, and absorption near the edge was often only half the measured."}, "notes": ["If p, d or f levels of I form a band edge, spin–orbit coupling mixes them, which can brighten a weak or forbidden transition, though not one that parity forbids.", "The onsets share the error of HSE06's gap. In our tests on 31 oxides and halides of Zn, Cd, Ga, In, Ge, Sn or Sb, HSE06's gap was nearly always narrower than the measured one, by 0.55 eV on average.", "The remaining notes are on the crystal's structure and ground state.", "With spin–orbit coupling a gap in r²SCAN+rVV10 is usually too narrow, so it needn't be nearer the real one than the gap without."], "caution": "Some of these results are doubtful; see the notes after them.", "structure": {"cell": {"a": 7.885, "c": 9.511}, "sites": [["Cs", "4d", 0, 0.5, 0.25], ["Ge", "2a", 0, 0, 0], ["I", "4e", 0, 0, 0.2853], ["Cl", "8h", 0.2094, 0.2094, 0]], "relaxed_in": "r²SCAN+rVV10", "starting_structure": "a calculated one, made by putting other elements into a structure from the Materials Project or the Crystallography Open Database and relaxing it with the learned potential PET-OMat"}, "values": {"refractive_index_at_long_wavelengths": 1.99, "electronic_permittivity": 3.96, "refractive_index_at_589_nm": 2.25, "refractive_index_at_589_nm_by_polarisation": {"across c": 2.15, "along c": 2.44}, "birefringence_at_long_wavelengths": 0.185, "birefringence_at_589_nm": 0.292, "abbe_number": null, "onset_of_direct_absorption_at_1_per_μm_eV": 2.07, "onset_above_band_gap_eV": 0.45, "onset_of_direct_absorption_at_10_per_μm_eV": 2.69, "direct_absorption_at_589_nm_per_μm": 1.7, "efficiency_of_an_ideal_solar_cell_0.5_μm_thick_by_direct_absorption_percent": 18.3}, "ground_state": {"method": "r²SCAN+rVV10", "program": "dft", "energy_above_hull_meV_per_atom": 29, "magnetic_order": "none"}, "notes_on_the_results": {"notes": ["Every transition is moved up by 0.67 eV, which makes the least direct gap 1.62 eV, as in HSE06. That is also its band gap.", "The transition across r²SCAN+rVV10's least direct gap, at Γ, is forbidden or nearly so: its Kane energy 2|p|²/m is under 0.01 eV. The first transition at that point whose mean Kane energy is 1 eV or more lies 0.69 eV higher.", "Direct absorption that is under 1 per μm, but can still matter in a thick piece, begins at the least direct gap of 1.62 eV.", "The polarisations' onsets lie close together: their spread, from where one reaches 1 per μm to where all do, is 0.02 eV.", "Up to 9 eV, the mean ε₂, smoothed by 0.1 eV, has peaks of 2.0 at 3.1 eV, 4.0 at 6.4 eV, 4.0 at 7.1 eV and 4.7 at 8.3 eV.", "Light of 589 nm lies above the direct gap, so the index there is the real part of a complex one, which we haven't tested and which can change fast with the wavelength. The mean index rises by 0.0577 from 656 to 486 nm, for an Abbe number of 21.6, which doesn't count, since the crystal absorbs at or near those wavelengths.", "Sunlight (AM1.5G) offers 24.7 mA/cm² above the band gap of 1.62 eV, of which a film 500 nm thick on a mirror, with no reflection at its front, absorbs 15.1. With only the radiative loss of a perfect absorber with that gap, a film's efficiency would be 18.3%.", "Spin–orbit coupling, which is left out, narrows the least direct gap by 0.25 eV, and may move the onsets by as much. The absorption at 589 nm could then be much stronger.", "The remaining notes are on the crystal's structure and ground state.", "At its size, the gap in r²SCAN+rVV10 is typically 20 to 40% too narrow, by our tests, and can be under half the real one."]}, "run_times": {"this_property": ["HSE06 single point with band energies (9 atoms, 75 k-points, bands at 3 k-points): 24 s on 16 vCPUs (Intel Xeon).", "r²SCAN+rVV10 single point with independent-particle optics (9 atoms, 5×5×5 k-mesh, 99 bands, k·p interpolation between the k-points): 22 s on 4 vCPUs (AMD EPYC).", "r²SCAN+rVV10 single point with independent-particle optics (9 atoms, 5×5×5 k-mesh, 1 k-point for the optics, 16 empty bands): 11 s on 4 vCPUs (AMD EPYC).", "Together these used 8.6 vCPU-minutes."]}}